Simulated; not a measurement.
{"formula": "P2TeS6", "space_group": "R3", "property": "relaxed structure and formation energy", "method": {"name": "r²SCAN+rVV10", "program": "dft", "known_error": "On layered crystals in our tests, it missed measured formation enthalpies by 0.08 eV per atom and volumes by 1.9% on average. Its competing phases and elements may have used any of our builds. Put on one zero, their energies agreed within 0.13 meV per atom in nine of ten, but about one magnetic run in fifty ended in another state."}, "notes": ["A learned potential took the relaxation's first steps, and DFT finished it. No distortion of lower symmetry was looked for, except any that an order of spins or orbitals brings, so the crystal may be unstable against one.", "The values with spin–orbit coupling rest on a further run, with no atom moved. All the others leave it out.", "The hull is built from a list of measured and predicted phases of these elements, in the same method. Most of those were relaxed by a learned potential and then loosely by DFT, which in a few left the potential's cell as it was.", "A label such as P1 counts that element's sites, in the structure's order.", "Our list of phases has no other structure of this formula, so none was compared.", "The gap in r²SCAN+rVV10 is typically 20 to 30% too narrow, by our tests.", "With spin–orbit coupling a gap in r²SCAN+rVV10 is usually too narrow, so it needn't be nearer the real one than the gap without."], "structure": {"cell": {"a": 6.141, "c": 19.541}, "sites": [["P", "3a", 0, 0, 0], ["P", "3a", 0, 0, 0.1136], ["Te", "3a", 0, 0, 0.3896], ["S", "9b", 0, 0.6828, 0.1427], ["S", "9b", -0.0084, 0.3126, 0.9712]], "relaxed_in": "r²SCAN+rVV10", "before_relaxation": {"source": "a guess, made by putting other elements into another crystal's structure, and relaxing or resizing it with learned potentials", "space_group": "R3", "cell": {"a": 6.16, "c": 20.825}, "sites": [["P", "3a", 0, 0, 0], ["P", "3a", 0, 0, 0.1067], ["Te", "3a", 0, 0, 0.3866], ["S", "9b", 0.0012, 0.685, 0.1343], ["S", "9b", 0.004, 0.3171, 0.9718]]}}, "values": {"formation_energy_eV_per_atom": -0.169, "energy_above_hull_meV_per_atom": 0, "cohesive_energy_eV_per_atom": 3.29, "band_gap_eV": 1.6, "gap_is_direct": false, "least_direct_gap_eV": 1.97, "density_g_per_cm3": 2.98, "volume_Å3_per_atom": 23.64, "magnetic_order": "none", "formation_energy_with_spin_orbit_eV_per_atom": -0.165, "band_gap_with_spin_orbit_eV": 1.43, "least_direct_gap_with_spin_orbit_eV": 1.77, "dimensions_of_bonding": 2, "is_polar": true, "nearest_neighbours_Å": {"P–S": 2.03, "Te–S": 2.69}, "neighbours": {"P1": "3 S at 2.03 Å and 1 P at 2.22 Å", "P2": "3 S at 2.03 Å and 1 P at 2.22 Å", "Te": "6 S (3 at 2.69 and 3 at 2.71 Å) [TeS₆ octahedron, angles 85 to 97°]", "S1": "1 P at 2.03 Å and 1 Te at 2.69 Å (P–S–Te 103°)", "S2": "1 P at 2.03 Å and 1 Te at 2.71 Å (P–S–Te 102°)"}, "lowest_mixture_of_other_formulas": [{"formula": "P2S7", "space_group": "P-1", "share_of_atoms": 0.5, "formation_energy_eV_per_atom": -0.174, "structure_is_from": "the Materials Project"}, {"formula": "P4S10", "space_group": "P-1", "share_of_atoms": 0.389, "formation_energy_eV_per_atom": -0.209, "structure_is_from": "the Materials Project"}, {"formula": "Te", "share_of_atoms": 0.111}], "energy_above_that_mixture_meV_per_atom": -1}, "notes_on_the_results": {"notes": ["Through its 3 S, each P shares corners with 3 Te. Through its 6 S, Te shares corners with 6 P.", "The strongest bonds, judged by their lengths, form layers, and the shortest contact between those is S–S at 3.74 Å.", "The formation energy is relative to black P (measured enthalpies usually start from red P or else from white P, which lies higher), trigonal Te and orthorhombic S₈.", "No moments survive from a start with parallel spins.", "The band gap is indirect, from a point near k = (0.1, −0.01, 1.48) to a point near k = (0.28, 0.24, 0.46). The least direct gap lies at a point near k = (0.05, 0.22, 0.95). Here k is in the reciprocal axes of the conventional cell."]}, "run_times": {"relaxation_and_ground_state": ["The learned potential PET-MAD, first guess at the structure, which DFT may not use (9 atoms): 14 s on 4 vCPUs (AMD EPYC).", "r²SCAN+rVV10 single point, 2 runs (9 atoms): 6 s (32 k-points) and 13 s (50 k-points, spin-polarised) on 4 vCPUs (AMD EPYC).", "r²SCAN+rVV10 relaxation (9 atoms, 50 k-points, 7 steps): 19 s on 4 vCPUs (AMD EPYC).", "r²SCAN+rVV10 relaxation (9 atoms, 200 k-points, 2 steps): 7 s on 16 vCPUs (AMD EPYC).", "r²SCAN+rVV10 single point with band energies, 3 runs (9 atoms, 4×4×4 k-mesh): from 10 s (bands at 30 k-points) to 14 s (bands at 49 k-points) on 4 vCPUs (AMD EPYC), summing to 38 s.", "r²SCAN+rVV10+SOC single point with band energies, 2 runs (9 atoms, 32 k-points): 8 s (bands at 12 k-points) and 8 s (with a search for the band edges over many further k-points) on 16 vCPUs (AMD EPYC).", "Together these used 12 vCPU-minutes."]}}